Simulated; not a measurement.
{"step": "CH2CH* + O* → CH2C* + OH*", "face": "Ru(0001)", "about": "Part of a network of reactions for the thermal atomic layer deposition of Ru on itself. The slab was cut from the crystal at rev-vdW-DF2's lattice (a = 2.711, c = 4.276 Å), and is 6.4 Å thick, with its lowest 50% of atoms held. In rev-vdW-DF2's tests of this slab with Cl, CO and an adatom, a finer k-mesh than the energies' moved an energy of adsorption by up to 0.01 eV (0.5%), a wider cell (where the site was the same) by 0.01 eV (0.6%), and more held layers by 0.07 eV (3.3%), where the percentages are of those energies' mean size.", "method": "Plane-wave PAW DFT in our DFT code. rev-vdW-DF2 made the structures and vibrations, from starts that learned potentials proposed, and r²SCAN+rVV10, optB88-vdW and RPBE are single points on those structures. optB88-vdW is close kin to rev-vdW-DF2, so their agreement shows little, and RPBE has no dispersion, so it binds large fragments too weakly. A star marks what is adsorbed. Each fragment is alone in its cell on a clean face, where a film that grows is crowded and rough. Energies are electronic, with no zero-point energy unless they say so. The slab is Ru64, with its lowest 32 atoms held, in a cell of 1.02 nm² by 22.5 Å, with a dipole correction. Its k-mesh is 2×2 shifted for structures and 3×3 shifted for energies, which are extrapolated from a Gaussian smearing of 0.2 eV. Each energy had a search for lower electronic states. rev-vdW-DF2's also tested for a magnet, and the other methods have spin only where it found one. Wavenumbers are with the slab held still, so by the reduced mass the stretch of a bond to one of its atoms is too low, by up to about half where that atom is much the lighter. Reactants and products are each at their lowest found, and apart, from runs that aren't among those timed here. Atoms count as bonded within 1.22 times the sum of their covalent radii plus 0.1 Å, and hollows of different stacking aren't told apart.", "search": "The learned potential PET-MAD began 18 scans and 40 guesses with the bonds half made, and refined the lowest, which it also tried at 24 other places. Another learned potential climbed from 32 copies of the lowest tops. DFT tried 1 of the lowest paths, and a lower one may exist. Moves between sites and conformers are taken to be faster than the step. One calculator jumped between all these structures, which is the likely cause of any warning on its trajectory's energy.", "known_errors": ["Against 15 barriers of small molecules on Ru, Rh, Ir and NiAl, derived from measurements (three are those of functionals that match molecular beams, one of them RPBE), the mean absolute error was 0.41 eV (46% of the mean size) in rev-vdW-DF2, 0.50 (55%) in r²SCAN+rVV10, 0.35 (39%) in optB88-vdW and 0.16 (18%) in RPBE. On average rev-vdW-DF2 put the 7 from the gas 0.56 eV (77%) too low, the 5 splittings on the surface 0.29 eV (31%) too low and the 3 recombinations 0.28 eV (22%) too high. In rev-vdW-DF2, 29 differences between them of over 0.2 eV (0.87 on average) were 58% off, and 86% had the right sign. So rev-vdW-DF2 missed our pass mark (0.2 eV and 25%, with differences under 50% off and 85% right in sign). RPBE met it. Trends between faces are barely tested. No measured case had a halogen, a precursor or a large ligand, or was on Mo or a silicide.", "A random 162 steps were searched again on PET-MAD alone, about three times as hard and from another seed. In rev-vdW-DF2 its top was over 0.1 eV lower (about 14% of a typical barrier) in 24, and that much higher in 11. Only 10 of the lower ones were converged saddles that lead to the products, and those were at most 0.5 eV lower.", "As a test of the program alone, VASP made r²SCAN+rVV10 single points on the same structures for 1099 steps of smaller fragments without spin. Its barriers differed from our DFT code's by a mean 0.004 eV (0.6% of their mean size), and by at most 0.03."], "outcome": "The top is a saddle that was converged on DFT's forces, with a negative curvature along its mode. DFT relaxations from its two sides gave the structures before and after it. Those could stop at 0.05 eV/Å, so either may be a shelf and no true minimum.", "top_above_the_reactants_eV": {"rev-vdW-DF2": 1.3, "r²SCAN+rVV10": 1.41, "optB88-vdW": 1.34, "RPBE": 1.29, "range": "0.12 eV, 9% of their mean size (0.11 eV without RPBE)"}, "reaction_energy_eV": {"rev-vdW-DF2": 0.21, "r²SCAN+rVV10": 0.24, "optB88-vdW": 0.2, "RPBE": 0.18, "range": "0.06 eV, 29% of their mean size (0.04 eV without RPBE)", "signs": "agree"}, "rates": {"about": "By transition-state theory, at kT/h over the highest in free energy of the top and the two sides, with no tunnelling, diffusion or count of equivalent paths. Where two fragments meet, a constant is per site, and is to be multiplied by both coverages. The adsorbate's atoms vibrate harmonically on a rigid slab, with imaginary modes and those under 50 cm⁻¹ raised to that, which understates the entropy of what is loosely bound.", "°C": [200, 300, 400], "forward": {"rev-vdW-DF2_zero_point_change_to_the_top_eV": -0.12, "rev-vdW-DF2_prefactor_over_the_top_at_300_°C_per_s": "1.3e+13", "log10_rate_constant_per_s": {"rev-vdW-DF2": [0.4, 2.7, 4.3], "r²SCAN+rVV10": [-0.8, 1.7, 3.5], "optB88-vdW": [0.1, 2.4, 4.1], "RPBE": [0.6, 2.8, 4.4], "range": [1.4, 1.1, 0.9], "range_without_RPBE": [1.2, 1.0, 0.8]}}, "backward": {"rev-vdW-DF2_zero_point_change_to_the_top_eV": -0.14, "rev-vdW-DF2_prefactor_over_the_top_at_300_°C_per_s": "4.4e+12", "log10_rate_constant_per_s": {"rev-vdW-DF2": [2.5, 4.3, 5.5], "r²SCAN+rVV10": [1.6, 3.6, 4.9], "optB88-vdW": [2.0, 3.8, 5.2], "RPBE": [2.2, 4.1, 5.4], "range": [0.9, 0.7, 0.6], "range_without_RPBE": [0.9, 0.7, 0.6]}}}, "in_rev-vdW-DF2": {"apart": {"CH2CH*": "C to 3 Ru; H to 1 Ru; C to 1 Ru", "O*": "O to 3 Ru", "CH2C*": "C to 3 Ru; C to 1 Ru", "OH*": "O to 3 Ru"}, "along_the_path": {"before": {"eV_against_the_top_on_the_structures_mesh": -1.13, "parting_C1–H2_Å": 1.1, "forming_H2–O6_Å": 2.75, "bonded": "C to 2 Ru (×2); H to 1 Ru; O to 3 Ru"}, "top": {"eV_against_the_top_on_the_structures_mesh": 0.0, "parting_C1–H2_Å": 1.5, "forming_H2–O6_Å": 1.31, "bonded": "C to 3 Ru; H to 1 Ru; C to 1 Ru; O to 3 Ru"}, "after": {"eV_against_the_top_on_the_structures_mesh": -0.93, "parting_C1–H2_Å": 3.11, "forming_H2–O6_Å": 0.97, "bonded": "C to 3 Ru; C to 1 Ru; O to 3 Ru"}}, "at_the_top": {"bonds_to_the_slab_Å": {"C1–Ru(s)": [2.02, 2.12, 2.12], "H2–Ru(s)": [1.87], "C3–Ru(s)": [2.25], "O6–Ru(s)": [2.05, 2.12, 2.16]}, "own_bonds_Å": {"C1–C3": 1.42, "C3–H4": 1.09, "C3–H5": 1.09}, "bader_charge_e": -1.12, "bader_charges_e": {"C1": -0.56, "H2": 0.37, "C3": -0.12, "H4": 0.05, "H5": 0.05, "O6": -0.91}, "work_function_eV": {"clean": 5.3, "with_it": 5.04}, "d_band_centre_of_the_bonded_atoms_when_clean_eV": -1.46, "largest_move_of_a_slab_atom_Å": 0.12, "wavenumbers_cm-1": "1547i 169 231 291 302 382 415 438 478 633 724 865 965 1212 1404 1435 2995 3075", "structure_Å": "C1 0.00 0.00 1.39; H2 -1.45 -0.14 1.73; C3 0.96 -0.60 2.24; H4 0.71 -1.52 2.78; H5 1.73 0.02 2.71; O6 -2.72 0.01 1.42; Ru(s) -1.34 -0.93 0.05; Ru(s) 0.04 1.55 0.08; Ru(s) 1.38 -0.91 0.06; Ru(s) -4.08 -0.90 0.07; Ru(s) -2.72 1.54 0.06"}}, "run_times": ["a search for a fragment's poses with the learned potential PET-MAD (69 atoms): 98 s on 16 vCPUs (AMD EPYC).", "a search for a step's saddles with the learned potential PET-MAD (70 atoms): 871 s on 16 vCPUs (AMD EPYC).", "rev-vdW-DF2 search for a saddle and its ends in our DFT code, with the learned potential PET-MAD choosing the steps (70 atoms): 356 s on 16 vCPUs (AMD EPYC).", "rev-vdW-DF2 relaxation of a slab in our DFT code (64 atoms): 29 s on 16 vCPUs (AMD EPYC).", "rev-vdW-DF2 single point on a slab in our DFT code, with a search for lower electronic states, 3 runs (64 to 70 atoms): 16 to 310 s each on 16 vCPUs (AMD EPYC).", "r²SCAN+rVV10 single point on a slab in our DFT code, with a search for lower electronic states, 2 runs (64 to 70 atoms): 103 to 130 s each on 16 vCPUs (AMD EPYC).", "optB88-vdW single point on a slab in our DFT code, with a search for lower electronic states, 2 runs (64 to 70 atoms): 32 to 40 s each on 16 vCPUs (AMD EPYC).", "RPBE single point on a slab in our DFT code, with a search for lower electronic states, 2 runs (64 to 70 atoms): 24 to 35 s each on 16 vCPUs (AMD EPYC).", "searches for saddles and their ends with a learned potential, and not DFT (70 atoms): 17 s on one shared H100.", "rev-vdW-DF2 force constants of an adsorbate by finite differences in our DFT code (70 atoms): 353 s on 16 vCPUs (AMD EPYC)."]}